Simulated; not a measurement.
{"film": "amorphous In–Ga–Zn oxide (In:Ga:Zn = 3:2:1)", "defect": "an oxygen vacancy", "method": "Plane-wave PAW DFT in VASP 6.6.1, with the potentials In_d, Ga_d_GW, Zn, O and H, at 450 eV, in a periodic amorphous cell of about 72 metal atoms, made self-consistent at the one k-point (¼, ¼, ¼). Each run begins with a rough one in PBEsol, which in a charged cell gives a BRMIX warning, as it starts from neutral atoms. Every run is a single point at a structure that r²SCAN relaxed in our DFT code, in a cell that a learned potential had quenched. A defect's structure is a minimum from a search about one site. It needn't be the lowest there, nor its charge the stable one. The cell has one defect for about 100 O, and a uniform background cancels any charge. Its O are matched to the perfect film's by the least movement, which also names any vacant site, and a distance from the defect is from the nearest of that site and its H. r²SCAN and LAK are meta-GGAs, and HSE06 is a screened hybrid. A quadrupole coupling, as NMR sees it, is C_Q = eQV_zz/h, where V_zz is the largest principal value in size of the electric field gradient at the nucleus, with the atoms at rest and no spin. η is that tensor's asymmetry, from 0 to 1, and near 1 the sign of C_Q means little. Q is 2.85783 for ²H, −25.58 for ¹⁷O, 772 for ¹¹⁵In, 107 for ⁷¹Ga and 122 for ⁶⁷Zn, in mb (Pyykkö, Mol. Phys. 116, 1328, 2018), the last good to 8%. The cores are frozen, so their polarisation is left out. The atoms described are any H, any hydroxyl's O, the nearest metal to any H on metal and, where electrons are trapped, the nearby metal or pair of metals whose spheres gain most s electrons in r²SCAN. Beside an H, those must also match the metals that hold the electrons in our DFT code. If that leaves no O or no metal, the most changed one is added, which is that within 4 Å whose 1s level the defect moves most, up or down. In, Ga and Zn count as bonded to O within 2.65, 2.35 and 2.5 Å, and to H within 2.45, 2.2 and 2.25, and H to O within 1.3.", "film's_making": "The film is modelled by 8 cubic, periodic and stoichiometric cells of 174 atoms, with no surface and no hydrogen of their own. A learned potential cooled each from a melt, at 10 K/ps from 1,900 to 700 K, at no pressure. r²SCAN relaxed the cells to zero pressure, though a cube keeps a shear stress of about 1 GPa, and aged them: it put a vacancy (neutral, and +2) or a proton at each O, or a hydride beside each metal atom, relaxed, undid that and relaxed again, and kept any form that was over 0.04 eV lower with no O–O or metal–metal bond. A wider search can still find lower ones. A sputtered or ALD film isn't made so, and its structure may differ.", "known_errors": "Against PySCF's r²SCAN with all electrons in 11 small molecules, the gradients at In, Ga and Zn were on average 10 to 12% too small with the usual potentials, and 2 to 4% with semicore ones, which free the next s and p shells. With either they were about 4% too small at O, and 3% too large at H. In four cells of amorphous InGaZnO₄, semicore potentials raised In's by 10%, Ga's by 9% and Zn's by 4%. No value here is corrected for that. In five defects' cells with the usual potentials, a cutoff of 600 eV or four k-points moved an element's in r²SCAN by under 1% on average. No larger cell was tried, and no second code has repeated a film.", "lab_check": "Against seven measured couplings of Zn, Ga and O in crystalline oxides and hydroxides, r²SCAN's median miss was 20%, which misses our bar of 15%, LAK's 20% and HSE06's 18%. r²SCAN's were 20 to 26% too small at three Ga, 43% at the one Zn, and up to 17% too large at three O. With semicore potentials, which we tried afterwards, its median miss was 18%. We found none at In or H, or in a film.", "series": "Quadrupole couplings: oxygen vacancies in amorphous In–Ga–Zn oxide (In:Ga:Zn = 3:2:1)", "cell": {"name": "cell 1, site 94", "atoms_with_no_defect": "In36 Ga24 Zn12 O102", "side_Å": 13.07, "film's_density_g/cm³": 6.15}, "charge": "0", "metals_about_the_vacant_site_in_the_perfect_film": "In2Ga", "atoms_within_4_Å_of_the_defect_or_described_below,_by_their_numbers_in_this_cell,_xyz_in_Å": "the vacant site: 0.00 0.00 0.00; In 5: -0.36 -1.60 0.20; In 18: 1.57 0.87 0.02; Ga 44: -1.33 1.80 -0.75; O 139: -1.17 0.56 -2.12; O 143: 0.20 2.56 -0.11; O 84: -2.49 0.92 0.41; O 121: 2.05 0.27 -2.00; O 90: 1.47 1.50 2.13; O 116: 0.46 -2.48 -1.64; In 22: 0.52 -0.78 -2.90; O 87: -0.90 -0.74 2.91; O 108: -2.33 -1.94 -0.97; O 149: 3.32 -0.42 0.46; Ga 59: -2.76 -0.42 -1.93; O 95: -0.91 -3.14 1.47; O 140: 1.76 -3.12 0.91; In 23: -2.85 -0.09 2.37; Ga 53: 2.85 -1.79 1.59; Zn 71: 0.57 3.26 1.78; In 16: 0.76 0.03 3.80", "about_this_form": ["In r²SCAN this form's highest filled level lies 0.3 to 0.7 eV under the conduction edge. "], "nuclei": [{"nucleus": "¹⁷O of atom 143", "is": "the most changed O within 4 Å", "neighbours_(and_how_many_O_each_metal_has)": "Ga at 1.82 Å (4 O), Zn at 2.05 Å (4 O), Zn at 2.12 Å (5 O), In at 2.18 Å (5 O)", "from_the_defect_Å": 2.57, "in_the_perfect_film": "Ga at 1.87 Å (5 O), Zn at 2.02 Å (4 O), Zn at 2.03 Å (5 O), In at 2.20 Å (6 O)", "moved_from_there_Å": 0.12, "in_the_perfect_film_in_r²SCAN": {"C_Q_MHz": -2.2, "η": 0.06}, "C_Q_MHz": {"r²SCAN": 2.4, "LAK": -2.34, "HSE06": 2.51}, "η": {"r²SCAN": 0.98, "LAK": 0.92, "HSE06": 0.95}}, {"nucleus": "¹¹⁵In of atom 5", "is": "a metal with a share of the trapped electrons", "neighbours": "O at 2.08, 2.20 and 2.32 Å; nearest metal In at 3.14 Å", "from_the_defect_Å": 1.65, "in_the_perfect_film": "O at 2.00, 2.02, 2.09, 2.18 and 2.51 Å; nearest metal In at 3.34 Å", "moved_from_there_Å": 0.39, "s_electrons_gained_in_r²SCAN": 0.16, "in_the_perfect_film_in_r²SCAN": {"C_Q_MHz": -341, "η": 0.62}, "C_Q_MHz": {"r²SCAN": -334, "LAK": -350, "HSE06": -356}, "η": {"r²SCAN": 0.89, "LAK": 0.85, "HSE06": 0.87}}, {"nucleus": "¹¹⁵In of atom 18", "is": "a metal with a share of the trapped electrons", "neighbours": "O at 2.16, 2.18, 2.20, 2.22 and 2.33 Å; nearest metal Zn at 3.13 Å", "from_the_defect_Å": 1.8, "in_the_perfect_film": "O at 2.09, 2.17, 2.18, 2.20, 2.20 and 2.21 Å; nearest metal Ga at 2.99 Å", "moved_from_there_Å": 0.31, "s_electrons_gained_in_r²SCAN": 0.05, "in_the_perfect_film_in_r²SCAN": {"C_Q_MHz": -85, "η": 0.98}, "C_Q_MHz": {"r²SCAN": -152, "LAK": -142, "HSE06": -157}, "η": {"r²SCAN": 0.79, "LAK": 0.65, "HSE06": 0.72}}], "other_atoms_within_4_Å": {"columns": "the atom (and its neighbours), its distance from the defect in Å, C_Q in MHz in the perfect film in r²SCAN, the same here in r²SCAN, LAK and HSE06, and η here in r²SCAN", "rows": ["Ga 44 (4 O, was 5 O) 2.35 -11.6 -12.5 -12.5 -13.1 0.78", "O 139 (In2Ga2) 2.48 2.48 3.28 3.12 3.44 0.50", "O 84 (InGa2) 2.69 5.15 5.35 5.11 5.51 0.67", "O 121 (In3) 2.87 3.94 4.61 4.24 4.85 0.32", "O 90 (In3Zn) 2.99 3.34 2.37 2.27 2.55 0.41", "O 116 (In3) 3.01 3.47 -3.71 -3.56 -3.97 0.81", "In 22 (5 O) 3.05 202 233 231 244 0.74", "O 87 (In3) 3.14 4.94 4.69 4.46 5.02 0.95", "O 108 (In2GaZn) 3.18 -1.46 1.16 1.07 1.27 0.68", "O 149 (In2Ga) 3.38 3.50 2.94 2.78 3.09 0.87", "Ga 59 (4 O) 3.39 -14.9 15.4 15.5 15.7 0.64", "O 95 (In3Ga) 3.59 -2.95 -2.21 -2.00 -2.37 0.66", "O 140 (InGa2, was In2Ga2) 3.69 3.62 4.68 4.55 4.80 0.31", "In 23 (5 O) 3.71 244 -281 -278 -298 0.62", "Ga 53 (4 O) 3.72 11.6 -12.2 -12.2 -12.7 0.97", "Zn 71 (4 O) 3.76 17.6 20.8 21.1 21.1 0.53", "In 16 (5 O) 3.87 179 168 166 176 0.30"]}, "run_times": ["r²SCAN ground state, with core levels and field gradients, in VASP, 2 runs (173 to 174 atoms): 734 to 1,132 s each on 16 vCPUs (AMD EPYC, Intel Xeon).", "LAK ground state, with core levels and field gradients, in VASP (173 atoms): 597 s on 16 vCPUs (Intel Xeon).", "HSE06 ground state, with core levels and field gradients, in VASP (173 atoms): 3,919 s on 16 vCPUs (AMD EPYC)."]}